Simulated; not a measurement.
{"material": "amorphous Al₈₀La₁₅Ca₅ oxide", "family": "silicate glasses and oxynitrides", "design": {"base": "Al", "second": "La", "second_percent": 15, "third": "Ca", "third_percent": 5, "fourth": null, "fourth_percent": 0, "nitrogen": 0}, "nominal_atomic_percent": {"Al": 32.32, "Ca": 2.02, "La": 6.06, "O": 59.6}, "method": "One cell of this glass, which learned potentials quenched from the melt and DFT then relaxed. One cell's values scatter about the glass's. Springs kept the hot anions from pairing. So fast a quench leaves more disorder than a real glass has, and the composition may really crystallise or unmix. VASP then calculated the cells in r²SCAN+rVV10 at one k-point, without spin. A cell counts as relaxed if no force is over 0.15 eV/Å. A learned potential proposes how the ions follow a strain or a field, and directions in which it slides are pinned. That can leave one cell's modulus a fifth too high. The moduli are Voigt's averages, an upper bound. Neighbours are counted within 1.32 times the cation's usual distance to its three nearest anions, and their means are over the cations. The mean bond length averages each kind of bond's median. The formation energy is from the elements' crystals and molecules, whose runs had their own cutoff and k-meshes, with no correction. The electrons' responses are plain r²SCAN's. The spectrum is of independent electrons on a finer mesh, with the empty bands raised by HSE06's shift. Tauc's line is fitted where α is 30,000 to 200,000 per cm, and no gap is given where it ends well below the cells' lowest transitions. The index is at 633 nm, from ε∞ in a finite field, with that spectrum's dispersion.", "check_against_measurements": {"summary": "Against measurements on dense films and bulk glasses of oxides and oxynitrides, this method's mean error, and its root-mean-square error in a change, were: density 1% low and 5% (45 cases); Young's modulus 18% low and 21% (29 cases); index 1% high and 3% (34 cases); dielectric constant κ 3% low and 37% (76 cases); Tauc gap 13% low and 23% (31 cases, and 1 with no value). Over amorphous materials of all sorts, they were 1% high and 2% for 50 bond lengths, and 1% high and 13% for 53 coordination numbers. No formation energy or thermal conductivity was compared.", "properties": {"density": {"bar": "met", "least_change_taken_as_resolved": "12%"}, "Young's modulus": {"bar": "missed, with an error in a change of 21% (23% among films), against a bar of 11% and 64% for predicting no change", "least_change_taken_as_resolved": "26%"}, "refractive index": {"bar": "missed, with an error in a change of 4.1% among films, against a bar of 3.5% and 19% for predicting no change", "least_change_taken_as_resolved": "7%"}, "dielectric constant κ": {"bar": "missed, with an error in a change of 37% (45% among films), against a bar of 15% and 90% for predicting no change", "least_change_taken_as_resolved": "45%"}, "Tauc gap": {"bar": "missed, with an error in a change of 23%, against a bar of 9% and 39% for predicting no change", "least_change_taken_as_resolved": "26%"}, "mean bond length": {"bar": "missed, with an error in a change of 2.7% among films, against a bar of 2% and 22% for predicting no change", "least_change_taken_as_resolved": "4%"}, "mean coordination number": {"bar": "missed, with an error in a change of 13% (15% among films), against a bar of 10% and 69% for predicting no change", "least_change_taken_as_resolved": "17%"}}}, "atoms_in_the_cell": {"Al": 32, "Ca": 2, "La": 6, "O": 59}, "density_g_per_cm3": 3.806, "youngs_modulus_gpa": 131.613, "mean_coordination": 5.0, "mean_bond_length_angstrom": 2.01, "formation_energy_ev_per_atom": -3.312, "bulk_modulus_gpa": 103.892, "shear_modulus_gpa": 51.058, "failures": [], "structure_from_the_learned_potential": {"cubic_cell_side_angstrom": 10.592, "positions_angstrom": {"Al": [[2.828, 9.744, 2.952], [0.01, 1.999, 3.97], [8.71, 6.492, 3.756], [7.697, 8.442, 6.51], [6.376, 3.356, 6.792], [2.159, 6.193, 6.651], [7.674, 4.378, 9.428], [7.814, 3.629, 4.413], [2.883, 1.162, 5.796], [9.974, 2.213, 8.892], [5.186, 1.514, 4.126], [4.773, 8.172, 1.575], [3.358, 2.176, 8.899], [0.208, 8.824, 0.022], [3.621, 4.047, 5.148], [10.21, 9.611, 7.859], [6.785, 1.712, 1.94], [5.516, 0.223, 7.626], [1.123, 9.087, 5.272], [7.954, 8.074, 1.206], [1.417, 1.198, 0.9], [8.047, 4.821, 1.795], [8.096, 7.464, 9.039], [5.837, 6.209, 0.017], [9.634, 0.029, 2.201], [4.237, 9.569, 5.536], [9.541, 2.611, 1.11], [4.223, 0.427, 0.272], [4.581, 4.948, 8.171], [7.201, 9.574, 3.443], [5.163, 7.581, 7.028], [1.261, 3.027, 6.628]], "Ca": [[5.463, 6.48, 3.806], [7.502, 0.727, 9.587]], "La": [[8.386, 0.911, 5.95], [2.928, 8.085, 9.166], [9.562, 5.667, 6.584], [0.687, 5.169, 10.17], [3.982, 3.957, 1.37], [1.645, 6.557, 3.017]], "O": [[0.874, 9.299, 9.031], [8.634, 9.2, 2.421], [9.467, 3.083, 4.71], [1.205, 7.442, 0.443], [6.854, 4.799, 0.402], [2.887, 1.859, 10.578], [3.494, 8.129, 2.733], [4.344, 9.176, 0.206], [8.731, 5.757, 9.023], [8.523, 6.61, 1.977], [1.976, 4.85, 1.404], [6.522, 2.533, 5.028], [9.575, 4.381, 0.988], [2.478, 1.967, 7.387], [2.833, 0.23, 1.59], [10.273, 5.918, 4.151], [9.547, 0.64, 8.263], [4.747, 0.625, 6.082], [3.628, 2.368, 4.69], [6.61, 1.769, 7.594], [6.89, 7.567, 10.409], [5.109, 8.045, 5.33], [8.559, 1.055, 1.146], [9.61, 0.573, 3.856], [6.269, 4.345, 8.409], [7.068, 9.888, 7.654], [1.246, 9.241, 3.538], [4.765, 4.12, 6.491], [2.041, 4.506, 6.007], [3.686, 5.13, 3.798], [0.281, 2.215, 10.391], [3.842, 6.4, 7.151], [10.402, 9.778, 6.157], [7.792, 4.291, 6.19], [10.588, 3.395, 7.744], [6.658, 0.609, 3.317], [4.153, 10.434, 3.907], [8.191, 7.176, 5.266], [0.318, 10.287, 0.998], [1.185, 1.876, 5.28], [6.78, 7.257, 7.588], [7.949, 3.072, 2.369], [7.455, 9.563, 5.152], [3.526, 3.889, 9.09], [5.866, 1.031, 0.58], [6.341, 8.414, 2.384], [0.409, 2.064, 2.235], [9.088, 8.446, 10.384], [4.595, 6.258, 9.441], [4.453, 0.767, 8.99], [4.463, 9.107, 7.544], [2.518, 10.002, 5.862], [9.102, 8.185, 7.713], [7.444, 5.17, 3.56], [1.253, 6.29, 8.129], [8.488, 2.851, 9.598], [1.598, 7.392, 5.548], [4.946, 6.383, 1.488], [5.259, 2.559, 2.608]]}}, "structure_relaxed_by_dft": {"cubic_cell_side_angstrom": 10.588, "positions_angstrom": {"Al": [[2.826, 9.744, 2.955], [0.012, 2.01, 3.973], [8.7, 6.502, 3.746], [7.695, 8.443, 6.506], [6.367, 3.351, 6.79], [2.163, 6.19, 6.645], [7.666, 4.366, 9.426], [7.805, 3.629, 4.407], [2.879, 1.159, 5.792], [9.972, 2.211, 8.896], [5.186, 1.503, 4.131], [4.773, 8.173, 1.582], [3.359, 2.182, 8.899], [0.209, 8.823, 0.024], [3.616, 4.041, 5.141], [10.208, 9.606, 7.86], [6.792, 1.708, 1.943], [5.518, 0.222, 7.624], [1.116, 9.083, 5.264], [7.948, 8.081, 1.199], [1.422, 1.205, 0.906], [8.036, 4.821, 1.791], [8.09, 7.465, 9.028], [5.833, 6.209, 0.014], [9.635, 0.02, 2.203], [4.246, 9.562, 5.53], [9.544, 2.612, 1.123], [4.223, 0.426, 0.271], [4.57, 4.943, 8.168], [7.205, 9.572, 3.446], [5.165, 7.572, 7.032], [1.263, 3.027, 6.633]], "Ca": [[5.458, 6.48, 3.809], [7.502, 0.713, 9.585]], "La": [[8.383, 0.914, 5.947], [2.934, 8.081, 9.166], [9.548, 5.668, 6.565], [0.679, 5.164, 10.149], [3.988, 3.949, 1.389], [1.645, 6.551, 3.004]], "O": [[0.88, 9.293, 9.029], [8.639, 9.189, 2.425], [9.457, 3.081, 4.724], [1.189, 7.43, 0.449], [6.841, 4.794, 0.403], [2.891, 1.856, 10.574], [3.5, 8.127, 2.746], [4.334, 9.169, 0.21], [8.717, 5.75, 9.016], [8.508, 6.61, 1.968], [1.986, 4.857, 1.389], [6.512, 2.537, 5.028], [9.559, 4.379, 0.978], [2.486, 1.966, 7.383], [2.832, 0.235, 1.596], [10.265, 5.921, 4.143], [9.547, 0.639, 8.262], [4.754, 0.622, 6.073], [3.625, 2.363, 4.683], [6.614, 1.763, 7.587], [6.889, 7.564, 10.401], [5.125, 8.043, 5.334], [8.56, 1.058, 1.158], [9.615, 0.58, 3.849], [6.254, 4.327, 8.411], [7.067, 9.873, 7.656], [1.243, 9.239, 3.529], [4.752, 4.103, 6.491], [2.039, 4.505, 6.004], [3.68, 5.131, 3.794], [0.284, 2.214, 10.394], [3.845, 6.388, 7.137], [10.393, 9.769, 6.156], [7.773, 4.302, 6.188], [10.586, 3.4, 7.751], [6.661, 0.609, 3.323], [4.164, 10.43, 3.897], [8.176, 7.181, 5.253], [0.323, 10.289, 0.998], [1.184, 1.878, 5.283], [6.782, 7.253, 7.59], [7.949, 3.074, 2.38], [7.461, 9.57, 5.153], [3.493, 3.901, 9.087], [5.875, 1.013, 0.587], [6.344, 8.422, 2.377], [0.424, 2.079, 2.241], [9.08, 8.459, 10.375], [4.598, 6.263, 9.427], [4.453, 0.769, 8.988], [4.459, 9.103, 7.54], [2.52, 9.993, 5.847], [9.103, 8.179, 7.709], [7.44, 5.172, 3.555], [1.259, 6.29, 8.125], [8.481, 2.841, 9.595], [1.597, 7.389, 5.545], [4.947, 6.386, 1.487], [5.266, 2.554, 2.611]]}}, "run_times": ["melt and quench on the learned potential PET-MAD-S 1.6 (with VASP's single points, to correct its pressure), 6 runs (99 atoms): 4,922 to 5,041 s each on 4 vCPUs (AMD EPYC).", "r²SCAN+rVV10 relaxation in VASP, 6 runs (99 atoms): 237 to 470 s each on 16 vCPUs (AMD EPYC, Intel Xeon).", "r²SCAN response to a field in VASP, 4 runs (99 atoms): 970 to 1,777 s each on 16 vCPUs (AMD EPYC, Intel Xeon).", "r²SCAN+rVV10 force constants in VASP, 4 runs (99 atoms): 566 to 675 s each on 16 vCPUs (AMD EPYC, Intel Xeon).", "r²SCAN+rVV10 elastic constants in VASP, 6 runs (99 atoms): 755 to 1,412 s each on 16 vCPUs (AMD EPYC, Intel Xeon).", "HSE06 levels in VASP, 4 runs (99 atoms): 205 to 262 s each on 16 vCPUs (AMD EPYC).", "r²SCAN optical spectrum in VASP, 4 runs (99 atoms): 536 to 860 s each on 16 vCPUs (AMD EPYC, Intel Xeon)."]}